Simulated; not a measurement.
{"formula": "AgAlTe2", "space_group": "I-42d", "property": "relaxed structure and ground state", "method": {"name": "LDA", "program": "dft", "in_general": "The crystal is relaxed with density functional theory in a plane-wave PAW code, using LDA, the local density approximation, with spin. DFT starts from a learned potential's guess (PET-MAD or PET-OMat) where that lies near the starting structure, and from the starting structure too where the guess goes far. A few collinear magnetic orders are tried wherever a moment survives, and the relaxation keeps the starting symmetry unless such an order lowers it. All this is at 0 K, for perfectly ordered crystals, without zero-point energy, spin–orbit coupling, a Hubbard U or long-range dispersion forces.", "caveats": ["Spin–orbit coupling, which is left out, may narrow this gap. In our tests on 257 tellurides, pooled over methods from PBE and r²SCAN to hybrids and G₀W₀, it took 0.2 eV off the gap in the median, and up to 0.6.", "Its PAW files were made for PBE, and in tests two programs' LDA formation energies typically differed by 0.01 eV per atom, and by 0.02 in oxides."]}, "structure": {"cell": {"a": 6.21, "c": 12.014}, "sites": [["Ag", "4a", 0, 0, 0], ["Al", "4b", 0, 0, 0.5], ["Te", "8d", 0.2638, 0.25, 0.125]], "relaxed_in": "LDA", "starting_structure": "a measured one from the Crystallography Open Database", "before_relaxation": {"space_group": "I-42d", "cell": {"a": 6.296, "c": 11.83}, "sites": [["Ag", "4a", 0, 0, 0], ["Al", "4b", 0, 0, 0.5], ["Te", "8d", 0.26, 0.25, 0.125]]}}, "values": {"volume_Å3_per_atom": 28.96, "density_g_per_cm3": 5.59, "formation_energy_eV_per_atom": -0.295, "band_gap_eV": 1.1, "least_direct_gap_eV": 1.1, "magnetic_order": "none"}, "measured": ["Measured at an unlisted temperature: a = 6.296 Å and c = 11.830 Å (Hahn et al., Zeitschrift für anorganische und allgemeine Chemie, 1953; COD 1509169). The relaxed volume is 1.2% smaller. In the measured cell, the relaxed fractional coordinates put every atom within 0.03 Å of its measured place."], "notes_on_the_results": {"notes": ["Relaxed AgAlTe₂: space group I-42d, 8 atoms in the primitive cell, 28.96 Å³ per atom, 5.59 g/cm³", "Neighbours: Ag has 4 Te at 2.71 Å [AgTe₄ tetrahedron]. Al has 4 Te at 2.61 Å [AlTe₄ tetrahedron]. Te has 2 Al at 2.61 Å and 2 Ag at 2.71 Å.", "Formation energy: −0.295 eV per atom, from fcc Ag (space group Fm-3m), fcc Al (space group Fm-3m) and trigonal Te (space group P3_121).", "Magnetism: no moments survive from a start with parallel spins.", "Band gap (LDA): 1.10 eV, direct, at Γ. Spin–orbit coupling, which is left out, may narrow this gap. In our tests on 257 tellurides, pooled over methods from PBE and r²SCAN to hybrids and G₀W₀, it took 0.2 eV off the gap in the median, and up to 0.6."]}, "run_times": {"this_calculation": ["LDA single point, 2 runs (8 atoms): 8 s (36 k-points, spin-polarised) and 8 s (200 k-points) on 4 vCPUs.", "LDA relaxation (8 atoms, 36 k-points, 6 steps): 7 s on 4 vCPUs (AMD EPYC).", "LDA single point with band energies, 2 runs (8 atoms, 36 k-points): 6 s (bands at 13 k-points) and 10 s (bands at 49 k-points) on 4 vCPUs (AMD EPYC).", "Together these used 2.6 vCPU-minutes."]}}